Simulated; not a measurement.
{"formula": "PdPtTe3", "space_group": "R-3m", "property": "electric field gradients and quadrupole couplings", "method": {"name": "r²SCAN+rVV10", "program": "our DFT code", "known_error": "These runs use's own PAW data, which differ from the ground state's."}, "notes": ["The gradients are for atoms at rest. Vzz is the tensor's principal value of largest size. A coupling is the size of eQVzz/h, for the isotope's tabulated quadrupole moment Q (Stone, IAEA, INDC(NDS)-0833, 2021). A site's number counts its element's sites in the structure's order.", "Spin–orbit coupling is left out, which can move the gradients at and beside Pt and Te. In our tests it moved some heavy elements' by next to nothing, and Bi's in Bi₂Se₃ by over half.", "We haven't compared a gradient at Pt with measurement, so the known error doesn't cover it."], "caution": "Some of these results are doubtful; see the notes after them.", "values": {"sites": {"Pd": {"Vzz_1e21_V_per_m2": 0.28, "asymmetry": 0.0, "isotope": "105Pd", "quadrupole_coupling_size_MHz": 4.54, "highest_NQR_line_MHz": 1.36}, "Pt": {"Vzz_1e21_V_per_m2": 7.37, "asymmetry": 0.0, "Vzz_axis": "along c"}, "Te1": {"Vzz_1e21_V_per_m2": 1.1, "asymmetry": 0.0}, "Te2": {"Vzz_1e21_V_per_m2": null}, "Te3": {"Vzz_1e21_V_per_m2": -3.85, "asymmetry": 0.0}}}, "structure": {"cell": {"a": 4.028, "c": 50.838}, "sites": [["Pd", "6c", 0, 0, 0.1531], ["Pt", "6c", 0, 0, 0.0518], ["Te", "6c", 0, 0, 0.2543], ["Te", "6c", 0, 0, 0.3586], ["Te", "6c", 0, 0, 0.4627]], "relaxed_in": "r²SCAN+rVV10", "starting_structure": "a calculated one, made by putting other elements into a structure from the Materials Project or the Crystallography Open Database and relaxing it with the learned potential PET-OMat"}, "ground_state": {"method": "r²SCAN+rVV10", "program": "our DFT code", "energy_above_hull_meV_per_atom": 13, "magnetic_order": "none"}, "notes_on_the_results": {"notes": ["In 10²¹ V/m², Vzz comes out as +0.1 (asymmetry 0.00) at Te2. That isn't given as a value, since it changes much with the k-points.", "By Löwdin's projections in our DFT code, Pt's d orbitals hold 8.92 electrons, and dxy + dx²−y² − (dxz + dyz)/2 − dz² is −0.04, with z along the axis of Vzz. These counts move charge from anions to cations, so they compare only between sites with like neighbours, and to about 0.03 electron. A positive imbalance makes Vzz more positive, but uneven p orbitals, which aren't counted, often outweigh it.", "The gradient at Pd and Pt is what is left of large parts that cancel. In our repeats of gradients over 0.3 × 10²¹ V/m² that passed our other checks, our DFT code's and VASP's sizes differed by over a quarter at 3 of 36 sites of Pd.", "At Pd, Te1 and Te3, a coarser mesh of k-points may change the gradient by up to a quarter, or by 0.04 × 10²¹ V/m² where it is small."]}, "run_times": {"this_property": ["Our DFT code, r²SCAN+rVV10 single point with electric field gradients (10 atoms, 1,600 k-points): 2.1 min on 4 vCPUs (Intel Xeon).", "Our DFT code, r²SCAN+rVV10 single point with electric field gradients on a coarser k-mesh as a check (10 atoms, 1,024 k-points): 2.0 min on 4 vCPUs (Intel Xeon).", "Our DFT code, r²SCAN+rVV10 single point (10 atoms, 400 k-points): 12 s on 16 vCPUs (AMD EPYC).", "Together these used 19 vCPU-minutes."]}}